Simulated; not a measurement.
{"formula": "W6Fe7", "space_group": "R-3m", "property": "surface energy and work function", "of": {"face": "(0 0 0 1)", "terminations": ["3 Fe, with W at 1.11 Å beneath it as cut", "W, with Fe at 0.40 Å beneath it as cut"]}, "method": {"name": "r²SCAN on a slab", "program": "dft", "known_error": "In our r²SCAN tests on four faces of Fe and Ni, work functions were 0.25 to 1.0 eV too low, and Fe's mean surface energy matched measurement; other magnets' are untested."}, "notes": ["The slab was started in the crystal's magnetic order, and no other was tried at the face.", "The surface stress is rough: in our test on one face of a metal, it went from 0.8 to 1.9 N/m with the mesh and the thickness.", "The moments are sizes, for each element's outermost atoms, however deep those lie. Each is within a sphere whose radius is about 0.4 of its atom's shortest bond, so a change in that bond at the face changes the value by that alone.", "The cut breaks 45.5 W–Fe (2.76 to 2.87 Å), 15.2 Fe–Fe (2.43 Å) and 5.1 W–W (2.70 Å) bonds per nm², for the two new faces together.", "The slab's two sides differ, so its energy and stress are their means, and any pair of numbers is in the order of the terminations.", "The slab is bare and stoichiometric. A learned potential (PET-OMat) chose its cut and starting positions, from which r²SCAN relaxed it, with its middle held. A reconstruction may have been missed, and no other thickness was tried.", "The values leave out spin–orbit coupling.", "The remaining notes are on the crystal's structure and ground state.", "r²SCAN puts the magnetic metals Cr, Fe and Co too low in energy beside many of their compounds, so one that has been made can seem unstable, most of all where that element is among its competing phases.", "r²SCAN can give a metal moments that are too large, or that the real one lacks, and can choose the wrong order."], "structure": {"cell": {"a": 4.777, "c": 26.122}, "sites": [["W", "6c", 0, 0, 0.1679], ["W", "6c", 0, 0, 0.3487], ["W", "6c", 0, 0, 0.4521], ["Fe", "3a", 0, 0, 0], ["Fe", "18h", 0.1656, 0.8344, 0.7429]], "relaxed_in": "r²SCAN", "starting_structure": "a calculated one from the Materials Project", "slab": {"atoms": 26, "thickness_A": 17.4, "surface_cell": {"a": 4.78, "b": 4.78, "gamma": 120.0}}}, "values": {"mean_surface_energy_J_per_m2": 3.1, "work_function_eV": [4.89, 4.65], "mean_tensile_surface_stress_averaged_over_directions_N_per_m": 1.3, "outer_atoms_move_out_from_slab_middle_A": [{"Fe": -0.04}, {"W": -0.2}], "moment_within_spheres_of_topmost_atoms_μB": [{"Fe": 2.66}, {"Fe": 3.12}], "their_moment_within_spheres_in_the_crystal_μB": [{"Fe": 2.25}, {"Fe": 2.63}]}, "ground_state": {"method": "r²SCAN", "program": "dft", "energy_above_hull_meV_per_atom": 129, "magnetic_order": "antiferromagnetic"}, "run_times": {"this_property": ["The learned potential PET-OMat, first guess at the structure, which DFT may not use (26 atoms): 9 s on 4 vCPUs (Intel Xeon).", "The learned potential PET-OMat, screening and relaxations of candidate slabs, 3 runs (at most 96 atoms): from 67 s (1 face) to 3.5 min (6 faces) on 16 vCPUs, summing to 6.0 min.", "r²SCAN relaxation in a fixed cell (26 atoms, 64 k-points, spin-polarised, cell with vacuum, 6 steps): 2.5 min on 4 vCPUs (Intel Xeon 6975P-C).", "r²SCAN relaxation in a fixed cell (78 atoms, 24 k-points, spin-polarised, cell with vacuum, 6 steps): 12 s on one H100 GPU.", "r²SCAN relaxation in a fixed cell, 4 runs (78 atoms, spin-polarised, cell with vacuum): from 5.2 min (16 k-points, 6 steps) to 13 min (24 k-points, 6 steps) on 16 vCPUs, summing to 38 min.", "r²SCAN single point, 2 runs (26 atoms, spin-polarised): 3.0 min (144 k-points, cell with vacuum) and 3.9 min (576 k-points) on 4 vCPUs (Intel Xeon 6975P-C).", "r²SCAN single point, 5 runs (78 atoms, spin-polarised, cell with vacuum): from 3.5 min (36 k-points) to 16 min (48 k-points) on 16 vCPUs, summing to 48 min.", "r²SCAN single point, 2 runs (26 atoms, spin-polarised): 8 s (612 k-points) and 9 s (768 k-points) on one H100 GPU.", "Together these used 25 vCPU-hours and 29 s of an H100.", "These runs were for 6 cuts of its faces together."]}}